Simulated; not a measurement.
{"formula": "CsIO3", "space_group": "R3m", "property": "a U for most anions' p and metals' d shells, and the gap", "method": {"name": "ACBN0, starting from the crystal as relaxed in r²SCAN", "program": "Octopus 16.4; Quantum ESPRESSO 7.5", "run_in": "PBEsol+U by ACBN0", "as_run": ["Octopus calculated a U, less its J, for each shell below, from its own orbitals and occupations by ACBN0, self-consistently in PBEsol, without spin or spin–orbit coupling and with no atom moved."], "by_quantity": ["band gap: PBEsol with ACBN0's U's"], "in_general": "ACBN0 gives most anions' p shells and most metals' filled or filling d shells a U, from their Hartree–Fock energy, self-consistently in PBEsol without spin–orbit coupling. Its orbitals aren't orthogonalised, which can change gaps by 1 eV. A magnet starts from its ground state's order, and its orbitals' states aren't searched. On 67 crystals, four magnetic, our tests missed measured gaps by 0.5 eV on average, and by up to 2.4. Octopus calculates the U's and the bands, and Quantum ESPRESSO checks the gap with the same U's. Our own scripts read the gaps from them."}, "notes": ["Octopus calculated a U, less its J, for each shell below, from its own orbitals and occupations by ACBN0, self-consistently in PBEsol, without spin or spin–orbit coupling and with no atom moved.", "The band edges were sought on the k-mesh, and at the ground state's own edges and nearest valleys."], "values": {"band_gap_by_ACBN0_in_eV": 3.64, "mean_U_of_the_most_electronegative_anion's_p_shell_by_ACBN0_in_eV": 5.5}, "structure": {"cell": {"a": 6.632, "c": 8.122}, "sites": [["Cs", "3a", 0, 0, 0], ["I", "3a", 0, 0, 0.4823], ["O", "9b", 0.1399, 0.8601, 0.3787]], "relaxed_in": "r²SCAN", "starting_structure": "a calculated one from the Open Quantum Materials Database"}, "notes_on_the_results": {"notes": ["Hubbard U: I 5p 0.44 and O 2p 5.49 eV. No other shell gets one. A state counts towards a U by its share on that shell, so the U is smaller, often by half, where the shell's band mixes with another.", "Band gap: those U's give 3.64 eV (Quantum ESPRESSO, which checks it, gives 3.60 eV). It is direct. In plain PBEsol, on the same structure, the gap is 3.08 eV."]}, "run_times": {"this_calculation": ["Octopus, PBEsol ACBN0 self-consistent DFT+U ground state with a second run without U (5 atoms, 4×4×4 k-mesh, 28×28×28 real-space grid): 2.4 min on 16 vCPUs (Intel Xeon)."]}}